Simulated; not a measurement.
{"formula": "BaTeO3", "space_group": "P2_1/c", "property": "spin–orbit splittings at the band edges", "method": {"name": "r²SCAN with spin–orbit coupling", "program": "dft", "known_error": "In our tests on 11 semiconductors with no atom heavier than tellurium, r²SCAN's split-off energies were typically 5% under the measured ones (in Carrier and Wei, arXiv:cond-mat/0403409), while its gaps are usually too narrow, and its spin splittings have had only one test against measurement (Sakano et al., arXiv:1205.3005)."}, "notes": ["The bands, and so the gap, were made self-consistent with spin–orbit coupling, with no atom moved.", "The crystal has an inversion, which with time reversal keeps every level twofold, so no band's spins are split.", "Coordinates of k are in the reciprocal axes of the conventional cell.", "The remaining notes are on the crystal's structure and ground state.", "The gap in r²SCAN is typically 20 to 30% too narrow, by our tests."], "values": {"r²SCAN_gap_without_the_coupling_eV": 4.29, "r²SCAN_gap_with_the_coupling_eV": 4.26, "valence_top_at": "zone-boundary point k = (0.5, 0.5, −0.5)", "conduction_bottom_at": "Γ", "valence_spin_splitting_meV": 0, "valence_spin_splitting_coefficient_α_eV_Å": 0, "conduction_spin_splitting_meV": 0, "conduction_spin_splitting_coefficient_α_eV_Å": 0}, "measured": ["Measured: band gap 4.2 eV (powder, diffuse reflectance)."], "structure": {"cell": {"a": 7.158, "b": 7.575, "c": 9.009, "beta": 126.49}, "sites": [["Ba", "4e", 0.1416, 0.1344, 0.3697], ["Te", "4e", 0.367, 0.6689, 0.6061], ["O", "4e", 0.1021, 0.6863, 0.9868], ["O", "4e", 0.228, 0.0228, 0.9471], ["O", "4e", 0.3859, 0.5958, 0.8125]], "relaxed_in": "r²SCAN", "starting_structure": "a calculated one from the Alexandria database"}, "ground_state": {"method": "r²SCAN", "program": "dft", "energy_above_hull_meV_per_atom": 7, "magnetic_order": "none"}, "notes_on_the_results": {"notes": ["Without the coupling, neither edge is a threefold level that lies clear of the other bands, so no split-off energy is given.", "The remaining notes are on the crystal's structure and ground state.", "The crystal lies 7 meV per atom above another structure of this formula, a measured one (COD 1524714) in space group P2_1/m."]}, "run_times": {"this_property": ["r²SCAN+SOC single point with band energies (20 atoms, 24 k-points, with a search for the band edges over many further k-points): 26 s on 16 vCPUs (AMD EPYC)."]}}